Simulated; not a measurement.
{"formula": "Cd3SeS2", "space_group": "Fdd2", "property": "electronic permittivity and Born charges", "method": {"name": "HSE06 perturbation theory, with the ions held, on the structure from r²SCAN+rVV10", "program": "dft", "known_error": "In our tests of HSE06 on 19 crystals without moments, the electronic permittivity was typically 2% from the measured one, and at worst 35% too low."}, "notes": ["The indices and the reflectance, at normal incidence, hold well below the gap and above the vibrations, and the polarisability is by Clausius and Mossotti's relation. A single permittivity is a mean over directions, and the single index and the reflectance follow from the mean electronic permittivity. The principal indices are listed lowest first, and the birefringence is their spread.", "Tensors have x along a and y in the plane of a and b, and a Born tensor is that of the atom at its site's listed position, with a row for each direction of the field. An element's sites are numbered in the structure's order.", "The structure's stability wasn't tested in HSE06.", "The remaining notes are on the crystal's structure and ground state.", "The gap in r²SCAN+rVV10 is typically 20 to 30% too narrow, by our tests."], "caution": "Some of these results are doubtful; see the notes after them.", "values": {"electronic_permittivity": 5.47, "refractive_index": 2.34, "principal_refractive_indices": [2.338, 2.338, 2.34], "birefringence": 0.002, "reflectance_below_the_gap": 0.161, "electronic_polarisability_Å3_per_formula_unit": 22.4, "electronic_permittivity_tensor": [[5.47, 0, 0], [0, 5.47, 0], [0, 0, 5.48]], "born_charges_e": [{"site": "Cd1", "mean": 2.21, "tensor": [[2.2, 0, 0], [0, 2.23, 0.03], [0.01, 0.02, 2.2]]}, {"site": "Cd2", "mean": 2.18, "tensor": [[2.18, 0.01, 0.02], [-0.02, 2.19, 0.01], [0.03, 0.04, 2.18]]}, {"site": "Cd3", "mean": 2.2, "tensor": [[2.22, -0.02, 0.02], [0.02, 2.18, 0], [0.03, 0.01, 2.21]]}, {"site": "Se", "mean": -2.04, "tensor": [[-2.05, 0, 0.01], [0.02, -2.05, -0.02], [0.01, 0, -2.03]]}, {"site": "S1", "mean": -2.26, "tensor": [[-2.26, -0.08, 0], [0.04, -2.27, 0], [0, 0, -2.25]]}, {"site": "S2", "mean": -2.29, "tensor": [[-2.27, 0.08, 0], [-0.04, -2.32, 0], [0, 0, -2.29]]}, {"site": "S3", "mean": -2.27, "tensor": [[-2.28, 0.01, 0.02], [-0.03, -2.25, 0.03], [0.02, -0.04, -2.29]]}]}, "structure": {"cell": {"a": 8.391, "b": 25.18, "c": 11.857}, "sites": [["Cd", "16b", 0.0003, 0.2462, 0], ["Cd", "16b", 0.007, 0.0815, 0.5045], ["Cd", "16b", 0.0073, 0.4174, 0.5066], ["Se", "16b", 0.0007, 0.3317, 0.1283], ["S", "8a", 0, 0, 0.1292], ["S", "8a", 0, 0, 0.6293], ["S", "16b", 0.0004, 0.1656, 0.1284]], "relaxed_in": "r²SCAN+rVV10", "starting_structure": "a calculated one from the Alexandria database"}, "ground_state": {"method": "r²SCAN+rVV10", "program": "dft", "energy_above_hull_meV_per_atom": 5, "magnetic_order": "none"}, "notes_on_the_results": {"notes": ["Those differ slightly, which adds to the error of any difference between the runs, and can by itself fail a check.", "The field's k-mesh was a little too coarse. So HSE06's response is corrected by two thirds of the change that r²SCAN shows from that mesh to a converged one, since HSE06's electronic permittivity changed by about that share in our tests. Uncorrected, the mean electronic permittivity is 5.35.", "Where the gap without exact exchange is narrow or closed, as it is here, HSE06's electronic permittivity can be far off."]}, "run_times": {"this_property": ["HSE06 single point (24 atoms, 15 k-points): 59 s on 16 vCPUs (AMD EPYC).", "HSE06 DFPT permittivity and Born charges with their ground state (24 atoms, 15 k-points): 39 min on 32 vCPUs (AMD EPYC).", "r²SCAN DFPT permittivity and Born charges with their ground state (24 atoms, 15 k-points): 6.2 min on 16 vCPUs (AMD EPYC).", "r²SCAN DFPT permittivity and Born charges with their ground state (24 atoms, 48 k-points, 160-point k-mesh for the density and further k-points of its own for the field's response): 4.7 min on 16 vCPUs (AMD EPYC).", "Together these used 24 vCPU-hours."]}}